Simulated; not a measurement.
{"formula": "Ba2NiWO6", "space_group": "Fm-3m", "property": "Bader charges", "method": {"name": "r²SCAN+U (U = 2.4 eV on Ni and 3 eV on W), with Bader's analysis of the density", "program": "our DFT code", "known_error": "In our tests on over 100 crystals, our DFT code's and VASP's mean charges of an element differed by 0.01 e in the median, and by about 0.3 e at most, in perchlorates, where our DFT code's match a calculation with all the electrons."}, "notes": ["A Bader charge is not an oxidation state: in a salt it's usually smaller, and in an alloy it also counts how the atoms share the space.", "Our own script averages the atoms' charges, and gives any maximum of the density on a bond between two like atoms of a non-metal or metalloid to those atoms.", "The values leave out spin–orbit coupling.", "The remaining notes are on the crystal's structure and ground state.", "In our tests on oxides of divalent Mn or Ni, the gap in r²SCAN with a U was mostly too narrow, by up to 1.8 eV.", "r²SCAN+U can choose the wrong magnetic order, or give one to a crystal that really has none."], "structure": {"cell": {"a": 8.087}, "sites": [["Ba", "8c", 0.25, 0.25, 0.25], ["Ni", "4a", 0, 0, 0], ["W", "4b", 0.5, 0.5, 0.5], ["O", "24e", 0.2615, 0, 0]], "relaxed_in": "r²SCAN+U (U = 2.4 eV on Ni and 3 eV on W)", "starting_structure": "a measured one from the Crystallography Open Database"}, "values": {"mean_charges_e": {"Ba": 1.6, "Ni": 1.38, "W": 3.13, "O": -1.29}, "mean_basin_volumes_Å3": {"Ba": 20.8, "Ni": 8.9, "W": 8.4, "O": 12.2}}, "ground_state": {"method": "r²SCAN+U", "program": "our DFT code", "energy_above_hull_meV_per_atom": 0, "magnetic_order": "antiferromagnetic"}, "run_times": {"this_property": ["Our DFT code, r²SCAN+U single point with Bader charges (20 atoms, 256 k-points, spin-polarised): 30 s on 16 vCPUs (AMD EPYC)."]}}